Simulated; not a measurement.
{"formula": "Zn5Ga6", "space_group": "C2/m", "property": "plasma frequency and Fermi velocity", "method": {"name": "r²SCAN", "program": "The DFT code and BoltzTraP2 26.3.1", "known_error": "In our tests on 28 metals, its plasma frequencies missed the measured ones by 13% in the median and were mostly too high, most of all in the magnets Fe and FeSn, at 1.7 and 2.6 times the measured."}, "notes": ["BoltzTraP2 interpolated the bands from 2186 irreducible k-points. The sums over the Fermi surface are at 300 K, without spin–orbit coupling. The plasma frequency is Drude's, unscreened. All electrons are taken to have one mean free path λ, which isn't calculated. Correlations that make electrons heavier are left out."], "caution": "The crystal's structure or ground state is in some doubt; see the notes after the results.", "values": {"plasma_frequency_eV": 6.07, "rms_fermi_velocity_1e5_m_per_s": 10.1, "resistivity_times_mean_free_path_1e-16_ohm_m2": 14.4, "lowest_plasma_frequency_eV": 5.31, "highest_plasma_frequency_eV": 6.63, "resistivity_times_mean_free_path_along_best_axis_1e-16_ohm_m2": 12.2, "resistivity_times_mean_free_path_along_worst_axis_1e-16_ohm_m2": 17.9}, "structure": {"cell": {"a": 5.915, "b": 11.151, "c": 5.807, "beta": 91.84}, "sites": [["Zn", "2a", 0, 0, 0], ["Zn", "4g", 0, 0.2324, 0], ["Zn", "4h", 0, 0.2145, 0.5], ["Ga", "4i", 0.2806, 0, 0.6681], ["Ga", "8j", 0.1942, 0.385, 0.7497]], "relaxed_in": "r²SCAN", "starting_structure": "a calculated one from the Alexandria database"}, "ground_state": {"method": "r²SCAN", "program": "dft", "energy_above_hull_meV_per_atom": 87, "magnetic_order": "none"}, "notes_on_the_results": {"notes": ["The plasma frequency is 6.63 eV at 8° from the normal to the ab plane, 6.20 at 8° from a and 5.31 along b, with a root mean square of 6.07. On their own k-mesh, these sums have 0.24 states per eV and atom at the Fermi level.", "The resistivity times λ is 12.2 × 10⁻¹⁶ Ω m² at 3° from c, 14.1 at 3° from the normal to the bc plane and 17.9 along b, with a harmonic mean of 14.4.", "The remaining notes are on the crystal's structure and ground state.", "The crystal's relaxation moved far from the starting structure."]}, "run_times": {"this_property": ["r²SCAN single point with band energies, 7 runs (11 atoms, 256 k-points): from 8 s (bands at 129 k-points) to 48 s (bands at 2,186 k-points) on 16 vCPUs (AMD EPYC), summing to 2.9 min.", "BoltzTraP2, band interpolation and Boltzmann transport, 4 runs (11 atoms, 7 bands): from 11 s (129 irreducible k-points) to 38 s (2,186 irreducible k-points) on 4 vCPUs (AMD EPYC), summing to 81 s.", "Together these used 52 vCPU-minutes."]}}